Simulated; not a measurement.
{"formula": "Zn4TeSe3", "space_group": "R3m", "property": "point defect", "of": {"defect": "Te on Zn's site", "site": ["Zn", "3a", 0, 0, 0.4943]}, "method": {"name": "HSE06 supercell at one k-point, with the atoms held where r²SCAN+rVV10 left them after a search in PBEsol, and corrected for its size", "program": "VASP 6.6.1, with our DFT code for the band gap and the permittivities, and pydefect 0.10.1 for the correction", "known_error": "This sort of defect wasn't checked systematically, but donors' levels deeper than 0.1 eV were 0.3 eV from measured ones on average, and anion vacancies' 0.5 eV."}, "notes": ["Charges from +4 to −2 were calculated, in a supercell of 56 atoms whose images lie 10.8 Å apart. There, at one mean-value k-point, away from Γ, VASP relaxed 27 defect structures with PBEsol, and then, with r²SCAN+rVV10, the best at each charge that the defect held. A relaxation stops, often at its first step in the second functional, once it is predicted to gain under 4 meV more in the first or 8 meV in the second, and that gain is counted. One that runs out of steps may have up to 50 meV left. The size correction (after Kumagai and Oba) uses a static permittivity of 9.6 to 9.8 by axis. Of three sites it is on the one that is lowest at a charge of +4, by 0.54 and 1.04 eV in PBEsol. Its other charges were started only there, and on another site its levels may differ. Of the four sites that Zn has, only three were calculated.", "Only the nearest neighbours are listed, so longer bonds may be left out.", "The remaining notes are on the crystal's structure and ground state.", "Without spin–orbit coupling, a narrow gap in r²SCAN+rVV10 of a compound of Sb, Te, Hg or Tl can be too wide as well as too narrow.", "With spin–orbit coupling a gap in r²SCAN+rVV10 is usually too narrow, so it needn't be nearer the real one than the gap without."], "caution": "Some of these results are doubtful; see the notes after them.", "structure": {"cell": {"a": 4.07, "c": 39.843}, "sites": [["Zn", "3a", 0, 0, 0], ["Zn", "3a", 0, 0, 0.2418], ["Zn", "3a", 0, 0, 0.4943], ["Zn", "3a", 0, 0, 0.7469], ["Te", "3a", 0, 0, 0.3077], ["Se", "3a", 0, 0, 0.061], ["Se", "3a", 0, 0, 0.5557], ["Se", "3a", 0, 0, 0.8083]], "relaxed_in": "r²SCAN+rVV10", "starting_structure": "a calculated one from the Alexandria database"}, "values": {"host_band_gap_eV": 1.52, "stable_charges": [1, 0, -1, -2], "further_charges_may_be_stable": true, "transition_levels": [{"charges": "+1/0", "above_valence_band_eV": 0.02, "below_conduction_band_eV": 1.49}, {"charges": "0/-1", "above_valence_band_eV": 1.21, "below_conduction_band_eV": 0.31}, {"charges": "-1/-2", "above_valence_band_eV": 1.41, "below_conduction_band_eV": 0.11}]}, "ground_state": {"method": "r²SCAN+rVV10", "program": "our DFT code", "energy_above_hull_meV_per_atom": 23, "magnetic_order": "none"}, "notes_on_the_results": {"notes": ["VASP then ran HSE06 on five of the defect's structures and on the perfect cell, with the atoms held. Those are the states that were stable in r²SCAN or might become so, and the hybrid hasn't tested any other charge. The valence-band top is the perfect cell's highest level, moved by r²SCAN's step from its k-point to the true top, and the gap of 1.5 eV is HSE06's by our DFT code. These values leave out spin–orbit coupling, which narrows the ground state's gap by 0.27 eV.", "As the Fermi level rises through the gap, the defect's charge seems to go from +1 to 0, then −1, then −2. (+1/0) lies 0.02 eV above the valence-band top and 1.49 eV below the conduction-band bottom. (0/−1) lies 1.21 eV above the valence-band top and 0.31 eV below the conduction-band bottom. (−1/−2) lies 1.41 eV above the valence-band top and 0.11 eV below the conduction-band bottom.", "Counting from the valence-band top, the study from r²SCAN+rVV10's energies, in the same gap, has (+1/0) at 0.05 eV; (0/−1) at 1.06 eV; (−1/−2) at 1.34 eV.", "At a charge of +1, with one unpaired electron and 86% of the atoms' spin on one Te and one Se, it has 4 Se at 2.71 to 3.11 Å, where Zn had 4 Se at 2.47 Å, and lies 0.6 Å off the site. At a charge of 0, it has 3 Se at 2.69 to 2.73 Å, where Zn had 4 Se at 2.47 Å (of which 1 Se is now 3.47 Å away), and lies 0.9 Å off the site. At a charge of −1, with one unpaired electron and 61% of the atoms' spin on one Te, it has 3 Se at 2.66 to 3.14 Å and 1 Zn at 3.14 Å, where Zn had 4 Se at 2.47 Å (of which 1 Se is now 3.41 Å away), and lies 1.1 Å off the site, and one Se atom has moved 0.9 Å away from the defect's site. At a charge of −2, it has 2 Se at 2.63 to 2.93 Å and 2 Zn at 2.68 to 2.74 Å, where Zn had 4 Se at 2.47 Å (of which 2 Se are now 3.43 Å away), and lies 1.4 Å off the site, and one Se atom has moved 1.3 Å away from the defect's site.", "That near the conduction-band bottom, and at so high a charge, (−1/−2) may not lie in the gap at all, given the error of the correction for the cell's size.", "The study in r²SCAN has these doubts, which the hybrid hasn't tested. A separate search, for the crystal's doping limits, found this defect lower, with a formation energy at the valence-band top of 1.91 eV at a charge of +2 and 1.97 eV at +1, though perhaps on another site. So a stable charge or a level may be missing or wrong here.", "The charge −1 is stable by only 0.10 eV, which is within this method's error, so it may not be stable at all. The level (+1/0) lies so near the valence-band top that the charge +1 may not be stable."]}, "run_times": {"this_property": ["Our DFT code, r²SCAN single point, 2 runs (8 atoms): 8 s (64 k-points) and 9 s (256 k-points) on 4 vCPUs.", "Our DFT code, r²SCAN single point with band energies, 3 runs (8 atoms): from 7 s (64 k-points, bands at 3 k-points) to 22 s (64 k-points, bands at 48 k-points) on 4 vCPUs, summing to 36 s.", "Our DFT code, HSE06 single point (8 atoms, 100 k-points): 50 s on 16 vCPUs (AMD EPYC).", "Our DFT code, r²SCAN DFPT Γ-point phonons, permittivity and Born charges with their ground state (8 atoms, 128 k-points, 432-point k-mesh for the density and further k-points of its own for the field's response): 63 s on 16 vCPUs (AMD EPYC).", "pydefect, finite-size charge corrections, 29 runs: 1 to 3 s each on 4 vCPUs (AMD EPYC), summing to 72 s.", "Its runs, timed or not, include those on the perfect crystal, and the semilocal search for the defect's structures."]}}